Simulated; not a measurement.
{"formula": "MnIn4SnSe8", "space_group": "R3m", "property": "orbital make-up of the electronic states", "method": {"name": "r²SCAN+rVV10, with Löwdin's projections of the states", "program": "our DFT code", "known_error": "In our tests on 61 crystals, our DFT code and VASP agreed within 0.05 eV on a centre and 1 point on a share nine times in ten, but another choice of orbitals often changes a share by 10 to 60% of itself, and typically moves a centre by 0.1 eV, or by 0.3 for an early metal's d and 0.7 for a metal's p."}, "notes": ["Our DFT code projects the states on free atoms' orbitals, made orthogonal by Löwdin's method, and our own script averages over energy, so counts and shares are approximate.", "A shell's centre is the mean energy of the middle 80% of its filled states, over all its element's atoms, and its marks are the means around their 10% and 90% points. Its count includes its share of the bonds, so a formally empty shell has one too.", "Energies are from the Fermi level, and states are counted down to −12 eV, or −17 for In 5s, In 5p, Sn 5s, Sn 5p and Se 4p. A shell may have gaps between its marks, so its centre is a mean and needn't be a level. Weight in a distant band can pull a mark far out, and the centre too.", "Densities of states are of both spins, and are converged to about 5%, except beside narrow peaks and in dips. Those at the Fermi level are averaged over about 0.1 eV, so beside a steep edge they take in its tail.", "The rest of the states lies in shells that aren't named, such as most elements' outer s, or in no orbital, as between the atoms. Most metals' empty p shells aren't projected on, so their neighbours' counts and shares take in part of that weight.", "These states are calculated without spin–orbit coupling, which would split In 5p, Se 4p and Sn 5p.", "The remaining notes are on the crystal's structure and ground state.", "Without a U, r²SCAN+rVV10 can turn an insulating sulfide or selenide with moments into a metal, as r²SCAN did GaV₄S₈ in our tests, though most such metals had no gap in HSE06 either.", "r²SCAN+rVV10 can give a metal moments that are too large, or that the real one lacks, and can choose the wrong order."], "caution": "The crystal's structure or ground state is in some doubt; see the notes after the results.", "structure": {"cell": {"a": 7.978, "c": 19.737}, "sites": [["Mn", "3a", 0, 0, 0], ["In", "3a", 0, 0, 0.3621], ["In", "9b", 0.1544, 0.8456, 0.8291], ["Sn", "3a", 0, 0, 0.5289], ["Se", "3a", 0, 0, 0.2291], ["Se", "3a", 0, 0, 0.7479], ["Se", "9b", 0.155, 0.845, 0.0798], ["Se", "9b", 0.1791, 0.8209, 0.5843]], "relaxed_in": "r²SCAN+rVV10", "starting_structure": "a calculated one from the Alexandria database"}, "values": {"filled_shells": {"Mn 3d": {"electrons_per_atom": 5.3, "centre_eV": -3.71, "lower_mark_eV": -4.8, "upper_mark_eV": -1.9}, "In 5s": {"electrons_per_atom": 1.0, "centre_eV": -6.76, "lower_mark_eV": -12.5, "upper_mark_eV": -4.1}, "In 5p": {"electrons_per_atom": 1.6, "centre_eV": null, "lower_mark_eV": null, "upper_mark_eV": -2.6}, "Sn 5s": {"electrons_per_atom": 1.8, "centre_eV": -6.25, "lower_mark_eV": -10.0, "upper_mark_eV": -1.1}, "Sn 5p": {"electrons_per_atom": 1.8, "centre_eV": null, "lower_mark_eV": null, "upper_mark_eV": -1.4}, "Se 4p": {"electrons_per_atom": 4.6, "centre_eV": -3.39, "lower_mark_eV": -6.2, "upper_mark_eV": -1.6}}, "states_at_the_fermi_level_per_eV_per_atom": 0.078, "mean_states_per_eV_per_atom_in_ranges_from_the_fermi_level": {"−1.5 to 0 eV": 0.15, "−0.3 to 0 eV": 0.069, "0 to 0.3 eV": 0.08, "0 to 1.5 eV": 0.31}, "shares_at_the_fermi_level_percent": {"Se 4p": 46, "In 5s": 14, "Sn 5s": 12, "Mn 3d": 8, "Sn 5p": 7, "In 5p": 6, "the rest": 8}, "states_at_the_fermi_level_per_eV_per_atom_of_its_element": {"Mn 3d": 0.09, "In 5s": 0.038, "In 5p": 0.016, "Sn 5s": 0.13, "Sn 5p": 0.073, "Se 4p": 0.063}}, "ground_state": {"method": "r²SCAN+rVV10", "program": "our DFT code", "energy_above_hull_meV_per_atom": 38, "magnetic_order": "ferromagnetic"}, "notes_on_the_results": {"notes": ["Part of In 5p lies far down, among the s bands, which pull its lower mark down to −14.0 eV, and can pull its centre too, which comes out at −6.55 eV, so neither is given as a value.", "Part of Sn 5p lies far down, among the s bands, which pull its lower mark down to −13.3 eV, and can pull its centre too, which comes out at −4.84 eV, so neither is given as a value.", "Within 1.5 eV of the Fermi level the density of states, per eV and atom and averaged over about 0.1 eV, is highest (0.58) at +1.25 eV. Within 1.5 eV of the Fermi level it is lowest (0.050) at −0.70 eV.", "The remaining notes are on the crystal's structure and ground state.", "The crystal's relaxation moved far from the starting structure."]}, "run_times": {"this_property": ["Our DFT code, r²SCAN+rVV10 single point with density of states (14 atoms, 6×6×6 k-mesh, 10×10×10 k-mesh for the density of states, spin-polarised): 1.8 min on 16 vCPUs (AMD EPYC)."]}}